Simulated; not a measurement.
{"formula": "HfNi5Si", "space_group": "P4/mmm", "property": "optical response and colour of a metal", "method": {"name": "r²SCAN", "program": "dft", "known_error": "In our tests on 21 metals, its reflectance near 633 nm missed the measured one by 4 percentage points in the median, but by 19 to 28 in copper, TiN and AuAl₂, and in an earlier test by 38 in VN."}, "notes": ["The spectrum is that of independent particles, without local fields or spin–orbit coupling. The free electrons' damping isn't calculated, but taken as 0.1 eV. The transitions between bands are smeared by 0.1 eV, and their lifetimes, which would smooth peaks and dips, are left out.", "A reflectance is a flat surface's at normal incidence, and the colour is that of its mirror reflection in daylight. They and ε are means over polarisations. The film is free-standing and has that mean ε, and the sunlight is AM1.5G. The sphere is far smaller than the wavelength, and a value for a range is a mean over photon energy. The dip is the lowest clear local minimum from 390 to 750 nm, and its place is only rough.", "The lowest plasmon is taken as the first energy at which ε₁ rises through zero with an ε₂ under 2, or under 5 if that zero is sharp. The strongest peak of energy loss can lie far higher. Over 8 eV ε₁ often grazes zero, so the plasmon can be many eV wide, and another zero could have counted. Its energy hasn't been tested against measurement."], "structure": {"cell": {"a": 3.697, "c": 6.359}, "sites": [["Hf", "1a", 0, 0, 0], ["Ni", "1c", 0.5, 0.5, 0], ["Ni", "4i", 0, 0.5, 0.2912], ["Si", "1d", 0.5, 0.5, 0.5]], "relaxed_in": "r²SCAN", "starting_structure": "a calculated one from the Alexandria database"}, "values": {"unscreened_plasma_energy_of_free_electrons_eV": 2.8, "least_unscreened_plasma_energy_over_polarisations_eV": 2.65, "polarisation_of_plasmon_and_onset": "none, as they are those of the mean ε", "lowest_plasmon_eV": 17.25, "interband_onset_eV": null, "reflectance_percent": {"450 nm": 54, "550 nm": 62, "633 nm": 62, "650 nm": 62}, "permittivity_at_633_nm": {"ε1": 1.1, "ε2": 36}, "dip_in_reflectance": {"wavelength_nm": 450, "reflectance_percent": 54}, "interband_ε2": {"0.5 eV": 15, "0.75 eV": 19, "1 eV": 27, "1.25 eV": 36, "1.5 eV": 42, "2 eV": 34, "3 eV": 18, "5 eV": 12}, "colour_CIELAB": {"L*": 83, "a*": -2, "b*": 6, "C*": 6}, "sunlight_absorbed_by_an_opaque_piece_percent": 41, "daylight_through_a_10_nm_film_percent": 14, "width_of_hyperbolic_range_eV": 0.0, "absorption_of_a_small_sphere_in_water_um2_per_um3": {"400 to 700 nm": 12, "700 to 1350 nm": 2.5}, "mean_interband_ε2_from_800_to_2500_nm": 28}, "ground_state": {"method": "r²SCAN", "program": "dft", "energy_above_hull_meV_per_atom": 85, "magnetic_order": "none"}, "notes_on_the_results": {"notes": ["The free electrons' plasma energy is 2.80 eV (2.9 across c and 2.7 along c). The mean ε₁ first rises through zero at 0.40 eV, but with an ε₂ of 23 that is too damped to count as a plasmon. The lowest zero that is sharp, or has little loss, is the plasmon at 17.25 eV.", "Up to 8 eV, the mean ε₂ of the transitions between bands has a local peak of 42 at 1.5 eV. It is already over 1 at 0.3 eV, the lowest energy that is looked at, so no onset is given. A clear window, in which it stays under 1 just above the plasmon, is looked for only where the plasmon lies under 5 eV.", "At 633 nm, by axis, ε is −1.1 + 34i across c and 5.6 + 40i along c.", "The absorption of a small sphere of it in water has no strong, clear peak between 0.5 and 5 eV, but rises to 44 μm² per μm³ by 5 eV. The sphere's plasmon needs ε₁ near −3.5 and a small ε₂.", "From 3.96 eV to 4.27 eV, ε₁ is negative for one polarisation and positive for another, and that is the widest of several such stretches. But to count as hyperbolic it has to be larger in size than ε₂ in both, and no such range is 0.05 eV wide. Within that stretch it comes nearest at 4.15 eV, where ε is −0.61 + 11i across c and 0.58 + 10i along c."]}, "run_times": {"this_property": ["r²SCAN single point with independent-particle optics (7 atoms, 720 k-points, 180-point k-mesh for the optics, 120 bands, k·p interpolation between the k-points): 71 s on 4 vCPUs (AMD EPYC)."]}}